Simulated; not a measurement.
{"formula": "AlSiP3", "space_group": "Pnma", "property": "point defect", "of": {"defect": "O on P's site", "site": ["P", "4c", 0.1136, 0.25, 0.0878]}, "method": {"name": "r²SCAN supercell at one k-point, searched from several starting structures in PBEsol, corrected for its size, and set against HSE06's band edges", "program": "VASP 6.6.1, with our DFT code for the band edges and the permittivity, and pydefect 0.10.1 for the correction", "known_error": "Twenty donors' levels were 0.15 eV from measured ones on average, but the seven deeper than 0.1 eV were 0.4 off and the worst 1.4; formation energies were 0.5 eV off for Schottky and Frenkel pairs, nearly all in halides, and a like calculation of neutral oxygen vacancies was 0.8 eV off."}, "notes": ["Charges from +1 to −1 were calculated, in a supercell of 80 atoms whose images lie 11.8 Å apart. There, at one mean-value k-point, away from Γ, VASP relaxed twelve defect structures with PBEsol, and then, with r²SCAN, the best at each charge that the defect held. A relaxation stops, often at its first step in the second functional, once it is predicted to gain under 4 meV more in the first or 8 meV in the second, and that gain is counted. One that runs out of steps may have up to 50 meV left. The size correction (after Kumagai and Oba) uses a static permittivity of 15 to 22 by axis. Of two sites it is on the one that is lowest at a charge of +1, by 0.61 eV in PBEsol. Its other charges were started only there, and on another site its levels may differ.", "O₂ is taken as no richer than at 1000 K and 1 bar, and all else is at 0 K.", "Only the nearest neighbours are listed, so longer bonds may be left out."], "structure": {"cell": {"a": 5.886, "b": 9.886, "c": 6.114}, "sites": [["Al", "4a", 0, 0, 0], ["Si", "4c", 0.0001, 0.25, 0.4378], ["P", "4c", 0.1136, 0.25, 0.0878], ["P", "8d", 0.1101, 0.0588, 0.6068]], "relaxed_in": "r²SCAN", "starting_structure": "a measured one from the Crystallography Open Database"}, "values": {"host_band_gap_eV": 0.87, "stable_charges": [1, 0], "transition_levels": [{"charges": "+1/0", "above_valence_band_eV": 0.86, "below_conduction_band_eV": 0.01, "kind": "shallow donor"}], "formation_energy_with_fermi_level_at_valence_band_top_eV": {"+1": 1.71, "0": 2.56, "-1": 3.63}, "formation_energy_with_fermi_level_in_mid_gap_eV": 2.14, "growth_for_these_energies": {"favours_the_defect": "most", "chemical_potentials_from_elements_at_0_K_eV": {"O": -4.59, "P": -0.11}, "in_equilibrium_with": ["the phases into which the crystal would decompose, in its place", "solid AlP from the Materials Project", "solid SiP₂ from the Materials Project", "solid Al₂O₃ from the Materials Project", "solid SiP from the Materials Project"]}}, "ground_state": {"method": "r²SCAN", "program": "our DFT code", "energy_above_hull_meV_per_atom": 12, "magnetic_order": "none"}, "notes_on_the_results": {"notes": ["Aligned by the mean electrostatic potential, HSE06's valence-band top lies 0.26 eV below r²SCAN's, and its conduction-band bottom 0.08 eV above r²SCAN's, whose gap is 0.53 eV with the supercell's settings. Unless it is said below, a deep level stays put while those edges move, so its depth changes by that edge's shift.", "The level (+1/0) is shallow: no deeper state of its electron was found by a search that began in PBEsol, and a hydrogen-like model with a calculated band mass of 0.31 free-electron masses binds it by roughly 0.014 eV. No negative state was found to be stable in the gap (though the crossing (+1/−1) lies only 0.09 eV inside the conduction band).", "At a charge of +1, it has 2 Si at 1.72 Å, where P had 2 Si at 2.24 to 2.28 Å and 2 Al at 2.62 Å (of which 2 Al are now 3.20 to 3.23 Å away), and lies 0.6 Å off the site.", "At a charge of −1 it or the atoms near it can rearrange, but the best such structure that was found misses being stable by 0.20 eV where it comes nearest: it has 1 Si at 1.64 Å and 1 Al at 1.84 Å, where P had 2 Si at 2.24 to 2.28 Å and 2 Al at 2.62 Å (of which 1 Al is now 3.46 Å away and 1 Si is now 2.84 Å away), and lies 0.9 Å off the site.", "These energies put the crystal 12 meV per atom above its competing phases of other formulas, which is within the functional's error, so it is taken as level with them, which narrows the chemical potentials' range or fixes them.", "The remaining notes are on the crystal's structure and ground state.", "At its size, the gap in r²SCAN is typically 20 to 40% too narrow, by our tests, and can be under half the real one."]}, "run_times": {"this_property": ["Our DFT code, r²SCAN single point (20 atoms, 36 k-points): 7 s on 4 vCPUs (AMD EPYC).", "Our DFT code, HSE06 single point with band energies (20 atoms, 75 k-points, bands at 6 k-points): 4.6 min on 16 vCPUs (AMD EPYC).", "Our DFT code, r²SCAN single point with band energies (20 atoms, 75 k-points, bands at 4 k-points): 11 s on 4 vCPUs (AMD EPYC).", "Our DFT code, r²SCAN DFPT Γ-point phonons, permittivity and Born charges with their ground state (20 atoms, 48 k-points, 280-point k-mesh for the density and further k-points of its own for the field's response): 88 s on 16 vCPUs (AMD EPYC).", "pydefect, finite-size charge corrections, 11 runs: 1 to 3 s each on 4 vCPUs (AMD EPYC), summing to 25 s.", "Its runs, timed or not, include those on the perfect crystal, and any on an element, but not those behind its hull of competing phases."]}}